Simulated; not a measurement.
{"formula": "Ta3SBr7", "space_group": "Cm", "property": "infrared spectrum", "method": {"name": "r²SCAN+rVV10, from the harmonic vibrations at Γ and the Born charges, with the response to a field in r²SCAN", "program": "dft", "known_error": "In our tests of r²SCAN on 200 measured infrared and Raman lines of 41 crystals, half of the frequencies were within 1.6% and nine in ten within 7%, soft ones worst, but no intensity was compared with a measurement."}, "notes": ["By symmetry, the optical modes are 17A′ + 13A″, seen in both Raman and infrared spectra.", "Only a few kinds of bond are examined in naming a mode's motion, so it may also stretch others.", "The lines are at their harmonic, transverse frequencies. Stability away from Γ wasn't calculated. Intensities are areas, averaged over directions and for a mole of the formula as it's written. A relative one has the largest as 100. Brackets give the direction of the field that is absorbed. Only the main shares of the kinetic energy are given.", "The values leave out spin–orbit coupling."], "caution": "Some of these results are doubtful; see the notes after them.", "values": {"infrared_active_lines": 30, "strongest_line_cm-1": 175, "its_intensity_km_per_mol": 150, "total_intensity_km_per_mol": 590, "highest_polar_longitudinal_frequency_cm-1": 424, "lines": [{"frequency_cm-1": 73, "symmetry": "A″ (∥ b)", "relative_intensity": 4, "raman_active": true, "kinetic_energy": "Br 97%"}, {"frequency_cm-1": 76, "symmetry": "A′ (⊥ b)", "relative_intensity": 5, "raman_active": true, "kinetic_energy": "Br 98%"}, {"frequency_cm-1": 80, "symmetry": "A″ (∥ b)", "relative_intensity": 0, "raman_active": true, "kinetic_energy": "Ta 51%, Br 49%"}, {"frequency_cm-1": 85, "symmetry": "A″ (∥ b)", "relative_intensity": 4, "raman_active": true, "kinetic_energy": "Br 69%, Ta 27%"}, {"frequency_cm-1": 88, "symmetry": "A′ (⊥ b)", "relative_intensity": 4, "raman_active": true, "kinetic_energy": "Br 72%, Ta 24%"}, {"frequency_cm-1": 111, "symmetry": "A′ (⊥ b)", "relative_intensity": 6, "raman_active": true, "kinetic_energy": "Br 58%, Ta 41%"}, {"frequency_cm-1": 111, "symmetry": "A″ (∥ b)", "relative_intensity": 9, "raman_active": true, "kinetic_energy": "Br 62%, Ta 37%"}, {"frequency_cm-1": 119, "symmetry": "A′ (⊥ b)", "relative_intensity": 0, "raman_active": true, "kinetic_energy": "Br 91%"}, {"frequency_cm-1": 136, "symmetry": "A′ (⊥ b)", "relative_intensity": 5, "raman_active": true, "kinetic_energy": "Br 93%"}, {"frequency_cm-1": 138, "symmetry": "A″ (∥ b)", "relative_intensity": 2, "raman_active": true, "kinetic_energy": "Br 92%", "motion": "stretches Ta–Br"}, {"frequency_cm-1": 139, "symmetry": "A′ (⊥ b)", "relative_intensity": 9, "raman_active": true, "kinetic_energy": "Br 54%, Ta 42%"}, {"frequency_cm-1": 140, "symmetry": "A″ (∥ b)", "relative_intensity": 10, "raman_active": true, "kinetic_energy": "Br 54%, Ta 43%"}, {"frequency_cm-1": 141, "symmetry": "A′ (⊥ b)", "relative_intensity": 2, "raman_active": true, "kinetic_energy": "Br 78%, Ta 21%"}, {"frequency_cm-1": 146, "symmetry": "A′ (⊥ b)", "relative_intensity": 4, "raman_active": true, "kinetic_energy": "Br 79%, Ta 21%"}, {"frequency_cm-1": 146, "symmetry": "A″ (∥ b)", "relative_intensity": 3, "raman_active": true, "kinetic_energy": "Br 69%, Ta 30%"}, {"frequency_cm-1": 156, "symmetry": "A″ (∥ b)", "relative_intensity": 20, "raman_active": true, "kinetic_energy": "Br 92%", "motion": "stretches Ta–Br"}, {"frequency_cm-1": 156, "symmetry": "A′ (⊥ b)", "relative_intensity": 20, "raman_active": true, "kinetic_energy": "Br 92%", "motion": "stretches Ta–Br"}, {"frequency_cm-1": 175, "symmetry": "A′ (⊥ b)", "relative_intensity": 100, "raman_active": true, "kinetic_energy": "Br 77%, Ta 22%", "motion": "stretches Ta–Br"}, {"frequency_cm-1": 176, "symmetry": "A″ (∥ b)", "relative_intensity": 95, "raman_active": true, "kinetic_energy": "Br 76%, Ta 23%", "motion": "stretches Ta–Br"}, {"frequency_cm-1": 181, "symmetry": "A′ (⊥ b)", "relative_intensity": 3, "raman_active": true, "kinetic_energy": "Br 90%"}, {"frequency_cm-1": 188, "symmetry": "A″ (∥ b)", "relative_intensity": 0, "raman_active": true, "kinetic_energy": "Br 54%, Ta 46%", "motion": "stretches Ta–Br"}, {"frequency_cm-1": 194, "symmetry": "A″ (∥ b)", "relative_intensity": 15, "raman_active": true, "kinetic_energy": "Br 70%, Ta 30%", "motion": "stretches Ta–Br"}, {"frequency_cm-1": 195, "symmetry": "A′ (⊥ b)", "relative_intensity": 14, "raman_active": true, "kinetic_energy": "Br 69%, Ta 30%", "motion": "stretches Ta–Br"}, {"frequency_cm-1": 204, "symmetry": "A′ (⊥ b)", "relative_intensity": 2, "raman_active": true, "kinetic_energy": "Ta 85%"}, {"frequency_cm-1": 240, "symmetry": "A′ (⊥ b)", "relative_intensity": 4, "raman_active": true, "kinetic_energy": "Br 65%, Ta 33%", "motion": "stretches Ta–Br"}, {"frequency_cm-1": 241, "symmetry": "A″ (∥ b)", "relative_intensity": 5, "raman_active": true, "kinetic_energy": "Br 66%, Ta 33%", "motion": "stretches Ta–Br"}, {"frequency_cm-1": 249, "symmetry": "A′ (⊥ b)", "relative_intensity": 26, "raman_active": true, "kinetic_energy": "Br 71%, Ta 28%", "motion": "stretches Ta–Br"}, {"frequency_cm-1": 329, "symmetry": "A′ (⊥ b)", "relative_intensity": 3, "raman_active": true, "kinetic_energy": "S 84%", "motion": "stretches Ta–S"}, {"frequency_cm-1": 331, "symmetry": "A″ (∥ b)", "relative_intensity": 3, "raman_active": true, "kinetic_energy": "S 85%", "motion": "stretches Ta–S"}, {"frequency_cm-1": 423, "symmetry": "A′ (⊥ b)", "relative_intensity": 16, "raman_active": true, "kinetic_energy": "S 89%", "motion": "stretches Ta–S"}]}, "structure": {"cell": {"a": 12.271, "b": 7.081, "c": 8.775, "beta": 133.88}, "sites": [["Ta", "2a", 0, 0, 0], ["Ta", "4b", 0.2015, 0.2007, 0.0014], ["S", "2a", -0.0016, 0, 0.7253], ["Br", "2a", 0.4367, 0, 0.2709], ["Br", "2a", 0.5209, 0, 0.7766], ["Br", "2a", 0.91, 0, 0.2203], ["Br", "4b", 0.1819, 0.2534, 0.2686], ["Br", "4b", 0.2736, 0.2463, 0.7758]], "relaxed_in": "r²SCAN+rVV10", "starting_structure": "a calculated one from the Materials Project"}, "ground_state": {"method": "r²SCAN+rVV10", "program": "dft", "energy_above_hull_meV_per_atom": 0, "magnetic_order": "none"}, "notes_on_the_results": {"notes": ["The second strongest line, at 176 cm⁻¹, is 95% as strong as the strongest, so a small error could make them change places.", "The Born charges, as means over directions and each element's atoms, are 2.06 for Ta, −0.41 for S and −0.82 for Br. A line's dipole needn't follow from the mean Born charges, since their principal values run from 1.01 to 3.66 for Ta and from −2.35 to −0.02 for Br.", "The remaining notes are on the crystal's structure and ground state.", "At its size, the gap in r²SCAN+rVV10 is typically 20 to 40% too narrow, by our tests, and can be under half the real one."]}, "run_times": {"this_property": ["r²SCAN+rVV10 finite-difference Γ-point phonons with their ground state (11 atoms, 100 k-points): 2.9 min on 16 vCPUs (AMD EPYC).", "r²SCAN DFPT permittivity and Born charges with their ground state (11 atoms, 100 k-points, further k-points of its own for the field's response): 23 s on 16 vCPUs (AMD EPYC).", "Together these used 53 vCPU-minutes."]}}